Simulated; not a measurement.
{"molecule": "Mo(acac)2", "what": "The cross section and rate for the ionisation of bis(acetylacetonato)molybdenum by electrons, with its polarisability, in the gas", "formula": "C10H14MoO4", "ligands": {"acac": "acetylacetonato"}, "about": "Each species is calculated as one molecule in vacuum, in its lowest form found. Molecules are chosen to fill series, and some have never been made.", "series": ["The ions of M(acac)2, in the gas", "The ions of MoX2, in the gas", "The ions of MoOₙ(acac)2, in the gas", "The ions of Mo(acac)ₙ, in the gas"], "method": {"structure": "The lowest form found of the neutral, a quintet, from starts that the learned potential OrbMol-v2 proposed. It was relaxed in ωB97X-D3(BJ), in PySCF.", "cross_section": "The binary-encounter-Bethe (BEB) model of Kim and Rudd (Phys. Rev. A 50, 3954), a formula with no fitted constant, on the binding and kinetic energies of Hartree–Fock orbitals from PySCF 2.15.1. Those are in def2-TZVP. The level with the largest share (60%) of the orbital that ωB97X-D3(BJ)'s ion lacks is moved to ωB97M-V's vertical ionisation energy, as is any that lies above that, and the others keep Hartree–Fock's energies, which are often too deep. The rates depend strongly on those levels, so they're rougher than the peak. It's the total over all the ions that a collision gives, but leaves out excitation followed by autoionisation. Orbitals of like energies are listed together. Atoms beyond Ne have that basis uncontracted, and SBKJC core potentials, after Huo and Kim (Chem. Phys. Lett. 319, 576). Ionisation from those cores is left out.", "on_G₀W₀'s_levels": "The same sum, on ωB97X-D3(BJ)'s orbitals in that basis, with their binding energies from PySCF's G₀W₀ (density-fitted, by analytic continuation), and with no level moved. Each estimates a band of the photoelectron spectrum, without spin–orbit coupling, though beyond about 20 eV a real band often breaks up into satellites. Levels that DFT puts deeper than 40 eV only keep DFT's energies, and are marked so. A level's make-up is Löwdin's, in the free atoms' orbitals. Each spin has levels of its own, which only roughly stand for the ion's multiplets.", "dipole_and_polarisability": "ωB97M-V without its VV10 term, in PySCF, with all electrons in x2c-TZVPPall and diffuse functions. The polarisability is the electronic part alone, from the dipole in small static fields."}, "checks_against_measurements": ["On 1 measured peak cross section of a transition metal's compound, BEB on Hartree–Fock's levels is off by 0.30 Å² (2.0%), but that is too few to judge. BEB on G₀W₀'s levels is off by 9.7%.", "The rates, and the cross sections away from the peak, aren't checked.", "On 23 measured first photoelectron bands of transition metals' compounds (mostly closed shells), G₀W₀ is off by a mean of 0.25 eV (2.6%) and at most 0.7 eV, which passes the limit of 5% that was set beforehand. Their deeper levels aren't checked.", "On 16 measured polarisabilities (of hydrides, halides, three metallocenes and OsO4), ωB97M-V is off by a mean of 0.31 Å³ (3.6%), which passes the limit of 6% that was set beforehand, as do its trends. It had no case like this one, so this counts as unchecked."], "doubts": ["Some of these results are doubtful; see the notes after them."], "vertical_ionisation_energy_eV": {"ωB97M-V": 6.43, "PBE0-D3(BJ)": 6.47, "r²SCAN-D4": 6.34, "B2GP-PLYP-D3(BJ)": 6.5}, "Hartree–Fock_orbitals_[binding_eV,kinetic_eV,electrons]": [[8.0, 53.7, 1], [8.4, 47.7, 1, "moved to the ionisation energy"], [9.0, 56.9, 1], [9.1, 36.9, 3], [9.2, 61.2, 1], [10.1, 42.4, 1], [11.3, 60.4, 2], [11.9, 57.3, 2], [12.3, 59.0, 2], [12.9, 54.6, 1], [13.6, 49.0, 4], [14.1, 44.2, 1], [14.2, 38.9, 4], [14.7, 33.3, 4], [14.9, 46.0, 2], [15.2, 29.5, 4], [15.3, 40.3, 2], [16.0, 30.6, 4], [16.2, 47.0, 4], [16.6, 31.6, 4], [17.9, 36.8, 4], [18.2, 50.4, 2], [18.7, 48.8, 2], [19.4, 54.6, 2], [20.2, 52.2, 2], [21.8, 47.1, 4], [25.9, 37.6, 4], [27.4, 40.1, 4], [28.7, 44.7, 4], [37.1, 70.3, 8], [44.5, 51.3, 1], [45.6, 50.0, 2], [52.0, 49.4, 3], [77.2, 33.1, 1], [82.4, 32.3, 1], [306.5, 435.9, 20], [558.8, 794.4, 8]], "BEB_cross_section_Å²": {"8 eV": 0.223, "10 eV": 0.957, "12 eV": 2.18, "15 eV": 4.55, "20 eV": 10.8, "30 eV": 20.9, "50 eV": 30.1, "70 eV": 32.6, "100 eV": 32.5, "200 eV": 26.6, "500 eV": 16.0, "1000 eV": 9.82}, "its_peak": {"eV": 82, "Å²": 32.9}, "BEB_rate_coefficient_for_Maxwellian_electrons_m³_per_s": {"kT = 2 eV": {"value": 1.3e-15, "with_the_methods'_highest_and_lowest_ionisation_energies": [1.3e-15, 1.3e-15]}, "kT = 3 eV": {"value": 7.8e-15, "with_the_methods'_highest_and_lowest_ionisation_energies": [7.7e-15, 7.9e-15]}, "kT = 5 eV": {"value": 4.3e-14, "with_the_methods'_highest_and_lowest_ionisation_energies": [4.3e-14, 4.3e-14]}, "kT = 10 eV": {"value": 2.2e-13, "with_the_methods'_highest_and_lowest_ionisation_energies": [2.2e-13, 2.2e-13]}}, "on_G₀W₀'s_levels": {"G₀W₀_levels_[binding_eV,kinetic_eV,electrons,make-up]": [[6.7, 59.6, 2, "69% Mo 4d"], [7.1, 53.5, 1, "83% Mo 4d"], [7.4, 47.8, 1, "82% Mo 4d"], [8.7, 41.1, 3, "62% C 2p, 32% O 2p"], [9.1, 39.9, 1, "55% C 2p, 26% Mo 4d"], [9.7, 63.5, 2, "68% O 2p, 27% C 2p"], [10.3, 60.3, 2, "55% O 2p, 32% C 2p"], [10.5, 61.6, 2, "76% O 2p"], [11.2, 56.0, 1, "64% O 2p"], [11.6, 53.4, 1, "52% O 2p, 20% C 2p"], [12.3, 49.0, 3, "58% O 2p, 28% C 2p"], [12.6, 45.8, 1, "49% O 2p, 27% C 2p"], [13.0, 38.8, 4, "42% C 2p, 32% O 2p"], [13.5, 48.7, 2, "43% C 2p, 32% O 2p"], [13.6, 35.3, 4, "57% C 2p, 31% H 1s"], [14.1, 33.5, 1, "55% C 2p, 32% H 1s"], [14.1, 36.9, 3, "51% C 2p, 28% H 1s"], [14.2, 29.8, 2, "56% C 2p, 36% H 1s"], [14.5, 46.1, 4, "51% C 2p, 34% O 2p"], [14.9, 31.2, 6, "58% C 2p"], [15.1, 31.8, 2, "60% C 2p, 22% O 2p"], [16.0, 35.6, 4, "56% C 2p"], [16.1, 50.7, 2, "43% O 2p, 38% C 2p"], [16.5, 49.1, 2, "40% O 2p, 39% C 2p"], [17.1, 55.3, 2, "38% O 2p, 20% C 2p"], [17.8, 52.8, 2, "45% O 2p"], [19.2, 47.4, 4, "38% C 2p, 27% C 2s"], [22.5, 38.6, 4, "44% C 2s, 30% C 2p"], [23.8, 41.1, 4, "48% C 2s, 22% C 2p"], [24.5, 45.7, 4, "54% C 2s, 22% C 2p"], [31.2, 70.9, 8, "57% O 2s"], [42.3, 50.2, 3, "98% Mo 4p", "DFT's"], [45.3, 49.8, 3, "98% Mo 4p", "DFT's"], [69.6, 33.2, 1, "98% Mo 4s", "DFT's"], [72.1, 33.0, 1, "98% Mo 4s", "DFT's"], [280.4, 435.5, 20, "99% C 1s", "DFT's"], [522.7, 793.8, 8, "100% O 1s", "DFT's"]], "BEB_cross_section_Å²": {"8 eV": 0.439, "10 eV": 1.71, "12 eV": 3.55, "15 eV": 7.19, "20 eV": 15.3, "30 eV": 27.0, "50 eV": 36.8, "70 eV": 39.1, "100 eV": 38.4, "200 eV": 31.0, "500 eV": 18.4, "1000 eV": 11.2}, "its_peak": {"eV": 76, "Å²": 39.2}, "BEB_rate_coefficient_for_Maxwellian_electrons_m³_per_s": {"kT = 2 eV": 2.1e-15, "kT = 3 eV": 1.2e-14, "kT = 5 eV": 6.2e-14, "kT = 10 eV": 2.8e-13}, "agreement": "Its first level, at 6.61 eV, is 2% above ωB97M-V's vertical ionisation energy without its spin–orbit shift. Its peak is 19% above that on Hartree–Fock's levels, and its rate at kT = 3 eV is 55% above theirs."}, "in_ωB97M-V": {"dipole_moment_D": 0.0, "mean_polarisability_Å³": 28.0}, "atoms_in_ωB97X-D3(BJ)_Å": "Mo 0.000 0.000 0.000; C 3.650 2.449 0.171; C 2.554 1.610 -0.440; O 1.682 1.181 0.383; C 2.561 1.363 -1.826; C 1.605 0.602 -2.524; C 1.743 0.421 -4.017; O 0.594 0.027 -2.004; H 3.196 3.316 0.676; H 4.380 2.798 -0.571; H 4.164 1.857 0.944; H 3.376 1.797 -2.407; H 1.804 -0.655 -4.242; H 0.835 0.804 -4.509; H 2.625 0.932 -4.425; C -1.743 -0.421 4.017; C -1.604 -0.602 2.525; O -0.594 -0.028 2.004; C -2.561 -1.363 1.826; C -2.554 -1.610 0.440; C -3.650 -2.449 -0.171; O -1.682 -1.181 -0.383; H -1.804 0.655 4.241; H -2.626 -0.931 4.425; H -0.836 -0.804 4.509; H -3.375 -1.797 2.407; H -4.380 -2.798 0.571; H -4.165 -1.856 -0.943; H -3.196 -3.316 -0.676", "notes_on_the_results": {"doubts": ["In r²SCAN-D4, Mo(acac)2⁺ at the neutral's structure slid away from the electronic state that it started in."]}, "run_times": ["ωB97X-D3(BJ) relaxations of a neutral species, with its vibrations, and its single points in four functionals and with spin–orbit coupling, and its ions at that structure, its Hartree–Fock orbitals and its dipole in small fields, in PySCF (29 atoms): 9,763 s on 16 vCPUs (AMD EPYC).", "ωB97X-D3(BJ) single points of a neutral and its cation, with the neutral's Hartree–Fock orbitals and G0W0 levels, in PySCF (29 atoms): 998 s on 32 vCPUs (AMD EPYC)."]}